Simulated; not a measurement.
{"formula": "Mg2RuRhAs2", "space_group": "Ibam", "property": "optical response and colour of a metal", "method": {"name": "r²SCAN", "program": "dft", "known_error": "In our tests on 21 metals, its reflectance near 633 nm missed the measured one by 4 percentage points in the median, but by 19 to 28 in copper, TiN and AuAl₂, and in an earlier test by 38 in VN."}, "notes": ["The spectrum is that of independent particles, without local fields or spin–orbit coupling. The free electrons' damping isn't calculated, but taken as 0.1 eV. The transitions between bands are smeared by 0.1 eV, and their lifetimes, which would smooth peaks and dips, are left out.", "A reflectance is a flat surface's at normal incidence, and the colour is that of its mirror reflection in daylight. They and ε are means over polarisations. The film is free-standing and has that mean ε, and the sunlight is AM1.5G. The sphere is far smaller than the wavelength, and a value for a range is a mean over photon energy. The dip is the lowest clear local minimum from 390 to 750 nm, and its place is only rough.", "The lowest plasmon is taken as the first energy at which ε₁ rises through zero with an ε₂ under 2, or under 5 if that zero is sharp. The strongest peak of energy loss can lie far higher. Over 8 eV ε₁ often grazes zero, so the plasmon can be many eV wide, and another zero could have counted. Its energy hasn't been tested against measurement."], "structure": {"cell": {"a": 5.786, "b": 12.12, "c": 5.789}, "sites": [["Mg", "8j", 0.2397, 0.345, 0], ["Ru", "4a", 0, 0, 0.25], ["Rh", "4b", 0.5, 0, 0.25], ["As", "8j", 0.2368, 0.1223, 0]], "relaxed_in": "r²SCAN", "starting_structure": "a calculated one from the Alexandria database"}, "values": {"unscreened_plasma_energy_of_free_electrons_eV": 2.75, "least_unscreened_plasma_energy_over_polarisations_eV": 2.64, "polarisation_of_plasmon_and_onset": "none, as they are those of the mean ε", "lowest_plasmon_eV": 18.61, "interband_onset_eV": null, "reflectance_percent": {"450 nm": 37, "550 nm": 37, "633 nm": 36, "650 nm": 37}, "permittivity_at_633_nm": {"ε1": 6.2, "ε2": 11}, "dip_in_reflectance": {"wavelength_nm": 520, "reflectance_percent": 36}, "interband_ε2": {"0.5 eV": 39, "0.75 eV": 25, "1 eV": 21, "1.25 eV": 18, "1.5 eV": 13, "2 eV": 11, "3 eV": 12, "5 eV": 10}, "colour_CIELAB": {"L*": 67, "a*": 1, "b*": -1, "C*": 1}, "sunlight_absorbed_by_an_opaque_piece_percent": 54, "daylight_through_a_10_nm_film_percent": 36, "width_of_hyperbolic_range_eV": 0.0, "absorption_of_a_small_sphere_in_water_um2_per_um3": {"400 to 700 nm": 13, "700 to 1350 nm": 9.0}, "mean_interband_ε2_from_800_to_2500_nm": 22}, "ground_state": {"method": "r²SCAN", "program": "dft", "energy_above_hull_meV_per_atom": 83, "magnetic_order": "none"}, "notes_on_the_results": {"notes": ["The free electrons' plasma energy is 2.75 eV (2.8 along a, 2.6 along b and 2.8 along c). The mean ε₁ first rises through zero at 1.01 eV, but with an ε₂ of 22 that is too damped to count as a plasmon. The lowest zero that is sharp, or has little loss, is the plasmon at 18.61 eV.", "Up to 8 eV, the mean ε₂ of the transitions between bands has a local peak of 9.5 at 7.5 eV. It is already over 1 at 0.3 eV, the lowest energy that is looked at, so no onset is given. A clear window, in which it stays under 1 just above the plasmon, is looked for only where the plasmon lies under 5 eV.", "At 633 nm, by axis, ε is 8.7 + 13i along a, 1.2 + 5.0i along b and 8.7 + 13i along c. Depending on the polarisation, it reflects 41% along a, 26% along b and 41% along c, a contrast of 15 points.", "Between 0.5 and 5 eV, a small sphere of it in water absorbs with its most prominent peak at 1.76 eV, where its cross-section for each volume is 14 μm² per μm³ and ε is −0.47 + 6.2i for the polarisation that absorbs most. By 5 eV that cross-section has risen further, to 45. The sphere's plasmon needs ε₁ near −3.5 and a small ε₂.", "From 0.69 eV to 1.80 eV, ε₁ is negative for one polarisation and positive for another, and that is the widest of several such stretches. But to count as hyperbolic it has to be larger in size than ε₂ in both, and no such range is 0.05 eV wide. Within that stretch it comes nearest at 1.16 eV, where ε is 3.7 + 22i along a, −8.8 + 17i along b and 6.9 + 19i along c."]}, "run_times": {"this_property": ["r²SCAN single point with independent-particle optics (12 atoms, 288 k-points, 144-point k-mesh for the optics, 165 bands, k·p interpolation between the k-points): 1.9 min on 4 vCPUs (AMD EPYC)."]}}